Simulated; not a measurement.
{"subject": "Diffusion of one Pt adatom on Ti(0001) under 1.5% of biaxial compression", "series": ["Adatoms on Ti(0001) under 1.5% of biaxial compression, in which the adatom changes", "Pt adatoms on Ti(0001), under strain, in which the biaxial strain changes"], "substrate": "The cell has Ti₆₄ and one adatom, in 11.43 × 11.43 Å at 60°, and is 22.2 Å high. It was cut from the hcp crystal (a = 2.901 Å in PBEsol, and r²SCAN+rVV10's c/a of 1.580), with close-packed rows along x, and its lowest 32 atoms are held. In PBEsol the slab's moments of over 0.3 μB are all parallel. The clean slab was relaxed in each semilocal method, also from one random shake, which found nothing lower by over 0.02 eV. No other reconstruction was tried, whatever the real face does.", "method": {"PBEsol": "Plane-wave PAW in the DFT code, with a cutoff of 420 eV (the middle of a smooth one), 3 × 3 k-points centred on Γ, Gaussian smearing of 0.15 eV extrapolated to zero, and a dipole correction. Spin is collinear, with a free moment. Each site and saddle is converged to 0.03 eV/Å on DFT's own forces, and each saddle's DFT curvature along its path is negative or nearly zero, unless a doubt says otherwise. Forces had an SCF tolerance of 1e-6 eV an atom, which is looser than the default. Each energy had the default, and the program's search for lower electronic states. In a magnetic slab that search keeps the order of the slab's moments.", "r²SCAN+rVV10": "Converged in the same way at its own lattice constant (+0.9%), with a cutoff of 570 eV. Its points began at PBEsol's, and it had no search of its own for other sites or paths.", "RPBE": "Converged in the same way at its own lattice constant (+2.3%), with a cutoff of 420 eV. Its points began at PBEsol's, and it had no search of its own for other sites or paths.", "search": "The learned potential PET-MAD-S v1.6.0 and then PET-OMAD-S v1.0.0, corrected to this case's 11 PBEsol points, proposed the structures. From 6 unlike places it found 1 site and traced 1 path between sites, and 6 exchanges with one surface atom, of which DFT followed the lowest if it came within about 0.6 eV of the hops. Every energy here is DFT's, but which sites a saddle joins, and the stability of each point in other directions, rest on that corrected potential. An exchange that DFT didn't follow can still end far below the adatom's lowest site.", "left_out": "The energies have no zero-point or thermal part, and no spin–orbit coupling. The cell is neutral, and the surface has no defects but those named."}, "known_errors": ["No measurement on a strained, capped, alloyed or partly covered metal was compared. Against 87 measured barriers on flat faces, mostly of metals, r²SCAN+rVV10's median error is 26% (0.08 eV), more often too high than too low, which misses our mark of 20%. Between cases that share an adatom or a substrate and differ by over 0.1 eV, it has the right order in 169 of 186 pairs, with a mean error of 47% of the mean difference. The measurements have errors too, and those of different laboratories sometimes differ severalfold. On the 67 that all three have, the median errors are 25% in r²SCAN+rVV10, 26% in PBEsol and 19% in RPBE.", "Against 26 measured adsorption energies of metal atoms, nearly all on metals, r²SCAN+rVV10's median error is 26% (0.53 eV; always guessing the measured median gives 15%), and it binds too strongly in 21. That misses our mark of 10%.", "A harder search from other starts, begun on another potential, was made for 24 random cases of this sort. It changed none of 31 barriers by over 0.03 eV, and 2 more had a value in only one of the searches. Rearranged structures are only met by chance, and it met one over 0.1 eV below the usual search's lowest in 1 of those cases. In one its lowest site was 1.6 eV (20%) higher.", "In 15 random cases on flat metals, two more layers with a finer k-mesh and more vacuum changed barriers by a mean of 0.01 eV (2% of their mean size) and at most 0.03 eV, and adsorption energies by a mean of 0.04 eV (1% or less of their mean size) and at most 0.14 eV. In 1 case the larger cell gave no barrier. In one more the two cells' lowest sites were unlike structures, 2.8 eV apart.", "In 11 random cases on flat metals, a wider cell changed barriers by a mean of 0.01 eV (3% of their mean size) and at most 0.07 eV, and adsorption energies by a mean of 0.04 eV (1% of their mean size) and at most 0.11 eV. In one more the two cells' lowest sites were unlike structures, 1.1 eV apart."], "meanings": "An adsorption energy is from the clean slab and the free atom, and is negative where the atom binds. A barrier for hopping is the highest saddle on the lowest route that was found from the adatom's lowest site to a copy of it, less that site's energy. A structure counts as rearranged, and not as a site, if an atom of the slab has left its place, or if the adatom lies over 2 Å below where it would touch the slab from above (by covalent radii).", "doubts": ["Some of these results are doubtful; see the notes after them."], "energies_eV": {"barrier for hopping, in the easiest direction": {"PBEsol": 0.274, "r²SCAN+rVV10": 0.188, "RPBE": 0.236}, "adsorption energy": {"PBEsol": -7.925, "r²SCAN+rVV10": -7.201, "RPBE": -6.577}}, "agreement_between_methods": ["The barrier for hopping spans 0.086 eV among these 3 methods, or 37% of their mean size.", "The adsorption energy spans 1.348 eV among these 3 methods, or 19% of their mean size.", "They agree on the sign of each energy that more than one of them gives."], "rates_per_second": {"about": "At 25, 100, 250 and 400 °C, for crossing one copy of that saddle from the site that its barrier counts from, by transition-state theory with no tunnelling or recrossing. Every method takes PBEsol's prefactors, which treat the adatom alone, on a held slab, as a quantum harmonic oscillator. The prefactors haven't been checked against measurements, and an error of 0.1 eV in a barrier changes a rate 49-fold at 25 °C and 5.6-fold at 400 °C.", "hopping, in the easiest direction": {"prefactor": "2.1e12, 2.1e12, 2.1e12, 2.1e12 (from vibrations of 2.1, 2.1 and 4.4 THz at the site, and 2.1 and 4.3 THz across the saddle)", "PBEsol": "4.9e7, 4.2e8, 4.8e9, 1.9e10", "r²SCAN+rVV10": "1.4e9, 6.1e9, 3.2e10, 8.2e10", "RPBE": "2.2e8, 1.4e9, 1.1e10, 3.6e10", "fastest_over_slowest": "28, 15, 6.7, 4.4"}}, "routes_in_PBEsol": {"barrier for hopping, in the easiest direction": "Routes of this height span the whole plane. On the corrected potential one of them has 1 move, of 2.9 Å, and advances by (2.9, 0.0) Å."}, "sites_and_saddles_in_PBEsol": {"lowest site": {"place": "an fcc hollow (above no atom of the second layer)", "nearest_neighbours_A": "2 Ti at 2.44, 1 Ti at 2.45", "height_over_the_clean_slab's_outermost_atom_A": 1.71, "most_displaced_atom_of_the_slab": "Ti, by 0.13 Å", "adatom's_Hirshfeld_moment_muB_along_the_top_layer's": 0.01, "change_in_the_work_function_eV": -0.06, "atoms_around_the_adatom_A": "Pt 0.00 0.00 0.00; Ti -1.44 0.86 -1.77; Ti 0.03 -1.68 -1.77; Ti 1.48 0.86 -1.75; Ti -2.78 -1.61 -1.60; Ti 2.85 -1.61 -1.61; Ti 0.03 3.27 -1.61"}, "saddle of the hop": {"energy_over_the_lowest_site_eV": 0.274, "place": "0.3 Å from an hcp hollow (above an atom of the second layer)", "nearest_neighbours_A": "1 Ti at 2.41, 2 Ti at 2.49", "height_over_the_clean_slab's_outermost_atom_A": 1.77, "most_displaced_atom_of_the_slab": "Ti, by 0.15 Å", "adatom's_Hirshfeld_moment_muB_along_the_top_layer's": 0.01, "change_in_the_work_function_eV": -0.04, "adatom's_rough_share_of_the_motion_along_the_path": 0.64, "atoms_around_the_adatom_A": "Pt 0.00 0.00 0.00; Ti 1.27 -0.73 -1.91; Ti -1.66 -0.67 -1.72; Ti -0.24 1.77 -1.72; Ti 2.63 1.77 -1.65; Ti -0.21 -3.17 -1.65; Ti -3.11 1.79 -1.77; Ti -0.27 0.15 -4.00"}}, "clean_surface": {"work_function_eV": {"PBEsol": 4.54, "r²SCAN+rVV10": 4.06, "RPBE": 4.06}, "top_layer's_d_band_centre_from_the_Fermi_level_eV": {"PBEsol": {"Ti": 1.08}}, "largest_Hirshfeld_moment_of_an_atom_muB": {"PBEsol": 0.66, "r²SCAN+rVV10": 1.59, "RPBE": 1.11}}, "free_atom": {"moment_muB": {"PBEsol": 2.0, "r²SCAN+rVV10": 2.0, "RPBE": 2.0}, "has_fractional_occupations_in": ["PBEsol"]}, "notes_on_the_results": {"doubts": ["For the lowest site, saddle of the hop and clean slab, the program warned in PBEsol that it couldn't confirm the electronic state as the lowest."]}, "run_times": ["r²SCAN+rVV10 relaxation of a bulk metal in the DFT code (2 atoms): 12 s on 8 vCPUs (AMD EPYC).", "r²SCAN+rVV10 relaxation of a clean slab (64 atoms): 1,261 s on 16 vCPUs (AMD EPYC).", "PBEsol relaxation of a bulk metal in the DFT code (2 atoms): 9 s on 8 vCPUs (AMD EPYC).", "PBEsol relaxation of a clean slab, 2 runs (64 atoms): 81 to 819 s each on 16 vCPUs (AMD EPYC, Intel Xeon).", "search for sites and paths on the learned potential PET-MAD-S v1.6.0 (65 atoms): 269 s on 8 vCPUs (Intel Xeon).", "PBEsol single points that steer the search in the DFT code, 2 runs (65 atoms): 20 to 25 s each on one H100.", "search for sites and paths on the learned potential PET-OMAD-S v1.0.0, corrected to the DFT points so far, 2 runs (65 atoms): 200 to 257 s each on 8 vCPUs (AMD EPYC, Intel Xeon).", "PBEsol points that settle a minimum, and its search for lower states, in the DFT code (65 atoms): 55 s on one H100.", "PBEsol points that settle a saddle, and its search for lower states, in the DFT code (65 atoms): 62 s on one H100.", "PBEsol single point of a clean slab, with the search for lower states, in the DFT code (64 atoms): 470 s on 16 vCPUs (AMD EPYC).", "PBEsol states of a free atom in the DFT code (1 atoms): 16 s on 8 vCPUs (AMD EPYC).", "PBEsol single points for the adatom's vibrations in the DFT code, 2 runs (65 atoms): 27 to 31 s each on one H100.", "r²SCAN+rVV10 single point of a clean slab, with the search for lower states, in the DFT code (64 atoms): 734 s on 16 vCPUs (AMD EPYC).", "r²SCAN+rVV10 states of a free atom in the DFT code (1 atoms): 323 s on 8 vCPUs (AMD EPYC).", "r²SCAN+rVV10 points that settle a minimum, and its search for lower states, in the DFT code (65 atoms): 85 s on one H100.", "r²SCAN+rVV10 points that settle a saddle, and its search for lower states, in the DFT code (65 atoms): 75 s on one H100.", "RPBE relaxation of a bulk metal in the DFT code (2 atoms): 9 s on 8 vCPUs (AMD EPYC).", "RPBE relaxation of a clean slab, 2 runs (64 atoms): 89 to 348 s each on 16 vCPUs (AMD EPYC, Intel Xeon).", "RPBE single point of a clean slab, with the search for lower states, in the DFT code (64 atoms): 494 s on 16 vCPUs (Intel Xeon).", "RPBE states of a free atom in the DFT code (1 atoms): 24 s on 8 vCPUs (AMD EPYC).", "RPBE points that settle a minimum, and its search for lower states, in the DFT code (65 atoms): 41 s on one H100.", "RPBE points that settle a saddle, and its search for lower states, in the DFT code (65 atoms): 57 s on one H100."]}